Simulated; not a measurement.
{"formula": "EuNpO4", "space_group": "C2/c", "property": "refractive index and optical absorption", "method": {"name": "r²SCAN by independent particles, moved to HSE06's gap, without excitons, local fields, phonons or spin–orbit coupling", "program": "dft"}, "notes": ["Coordinates of k are in the reciprocal axes of the conventional cell.", "The remaining notes are on the crystal's structure and ground state.", "r²SCAN puts Eu's filled 4f levels too high, which narrows the gap of a compound of divalent Eu or closes it, and its volume can be 5% too small. It also binds trivalent Eu too weakly, by about 0.6 eV for each Eu atom beyond its usual error, in our test against measurement.", "A partly filled 5f shell has several states in r²SCAN, and a calculation can end in one that is up to 0.1 eV per atom above the lowest, with another gap and another ranking of the magnetic orders.", "The ground state's moments on neptunium are the spins alone, without the orbital moments that spin–orbit coupling brings. The real moments on neptunium, and their order, may be quite different, or they may vanish.", "r²SCAN puts the filled 5f levels of neptunium too high and the empty ones too low, so the real gap may be much wider than r²SCAN's, as it was by 1.5 to 2 eV in our tests of three dioxides.", "r²SCAN can choose the wrong magnetic order, or give one to a crystal that really has none."], "caution": "Some of these results are doubtful; see the notes after them.", "values": {"refractive_index_at_589_nm": null, "onset_of_direct_absorption_at_1_per_μm_eV": null}, "structure": {"cell": {"a": 11.797, "b": 5.44, "c": 5.474, "beta": 113.07}, "sites": [["Eu", "4e", 0, 0.2331, 0.25], ["Np", "4c", 0.25, 0.25, 0], ["O", "8f", 0.1251, 0.4595, 0.0557], ["O", "8f", 0.135, 0.0313, 0.6405]], "relaxed_in": "r²SCAN", "starting_structure": "a guess, made by putting other elements into another crystal's structure, and relaxing or resizing it with learned potentials"}, "ground_state": {"method": "r²SCAN", "program": "dft", "energy_above_hull_meV_per_atom": 0, "magnetic_order": "ferromagnetic"}, "notes_on_the_results": {"notes": ["The unshifted direct gap is under 0.15 eV. The dipoles grow as one over that gap, and a shift doesn't shrink them, so the absorption near the edge can be far too high. So none of the figures in these notes is given as a value.", "Optical spectrum by independent particles, in the DFT code with r²SCAN, without excitons, local fields, phonons or spin–orbit coupling. Every transition is moved up by 2.62 eV, which makes the least direct gap 2.70 eV, as in HSE06. The band gap in HSE06 is 2.65 eV, and without phonons nothing is absorbed between the two.", "The transition across r²SCAN's least direct gap, at the zone-boundary point k = (1, 0, 0), is weak: its Kane energy 2|p|²/m is 0.02 eV, as a mean over polarisations. No transition at that point up to 3.0 eV higher has a mean Kane energy of 1 eV. But absorption is strong just above that gap, from transitions at other k-points, so this one doesn't describe the edge, which is given no Kane energy.", "Averaged over polarisations, absorption reaches 1 per μm (10⁴ cm⁻¹) at 2.70 eV, which is 0.05 eV above the band gap of 2.65 eV, and 10 per μm at 2.70 eV. At 589 nm (2.10 eV) there is none.", "Up to 10 eV, the mean ε₂, smoothed by 0.1 eV, has peaks of 22 at 2.8 eV, 0.85 at 3.7 eV, 2.6 at 5.0 eV and 4.6 at 8.7 eV.", "With the ions held, the mean permittivity is 6.13 in the static limit, for a long-wave index of 2.48 and a birefringence of 0.677. At 589 nm the mean refractive index is 2.89 (2.31 along b, 2.43 at 19° from a and 3.72 at 42° from c), with a birefringence of 1.412. The mean index rises by 1.0394 from 656 to 486 nm, for an Abbe number of 1.8, which doesn't count, since the crystal absorbs at or near those wavelengths.", "Sunlight (AM1.5G) offers 4.5 mA/cm² above the band gap of 2.65 eV, of which a film 500 nm thick on a mirror, with no reflection at its front, absorbs 3.9. With only the radiative loss of a perfect absorber with that gap, the film's efficiency would be 8.5%.", "The shift exceeds the gap that it corrects, so the strength of the absorption near the edge is uncertain. In a magnet one shift for all transitions is crude, and those within an ion's own shell, which colour many such crystals, are missing. With Np, spin–orbit coupling could lower the edge by anything from almost nothing to about 1.2 eV, and no value from this spectrum is corrected for that. If p, d or f levels of Np form a band edge, spin–orbit coupling mixes them, which can brighten a weak or forbidden transition, though not one that parity forbids. r²SCAN misplaces the f levels of Eu and Np, so the transitions from or to them are unreliable.", "The remaining notes are on the crystal's structure and ground state.", "Its Eu has a moment of about 6 μB, which marks it as trivalent, or nearly so. The real trivalent ion has no moment in its ground state, since its orbital moment, which is left out here, cancels its spin. r²SCAN also puts its one empty majority-spin 4f level at or just above the Fermi level, which closes any real gap or makes it far too narrow."], "on_the_method": {"known_error": "Our tests don't cover a spectrum that fails its checks."}}, "run_times": {"this_property": ["HSE06 single point with band energies, 2 runs (12 atoms, 48 k-points, bands at 3 k-points, spin-polarised): 4.5 to 9.7 min each on 16 vCPUs (Intel Xeon).", "PBEsol+U single point, 2 runs (12 atoms, 16 k-points, spin-polarised): 30 to 63 s each on 4 vCPUs (Intel Xeon).", "PBEsol+U search for the lowest filling of the orbitals (12 atoms, 16 k-points, spin-polarised, light settings): 2.3 min on 4 vCPUs (Intel Xeon).", "r²SCAN single point with independent-particle optics, with its SCF unconverged (12 atoms, 720 k-points, 84 empty bands, spin-polarised): 3.9 min on 16 vCPUs (AMD EPYC).", "r²SCAN single point with independent-particle optics, 2 runs (12 atoms, 720 k-points, spin-polarised): 5.1 min (1 k-point for the optics, 63 empty bands) and 13 min (84 empty bands, k·p interpolation between the k-points) on 16 vCPUs (Intel Xeon).", "Together these used 10 vCPU-hours."]}}